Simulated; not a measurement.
{"material": "amorphous SiO₂/largely crystalline HfO₂ with an oxide layer of Pm", "family": "dipole layers between amorphous silica and largely crystalline hafnia", "design": {"dopant": "Pm", "codopant": null, "share": 50}, "added_cations_1e14_per_cm2": {"Pm": 7.26}, "method": "Learned potentials made this structure. NEP89 quenched the two films, and PET-MAD relaxed them, and then, with every mass set to 25 u, melted the middle of the stack at 5000 K, held it at 3200 K for 4.5 ps, cooled it to 1400 K in 9 ps and then to 100 K, and relaxed it. r²SCAN in our DFT code at 500 eV (PAW, Γ point, dipole correction) then relaxed it for up to 12 steps, towards 0.12 eV/Å. Atoms tagged 0 stayed where the potentials put them, and those tagged 2 moved as one body. The undoped stacks' and crystalline oxides' values were calculated beforehand in our DFT code, with the same PAW files. A threshold shift is the vacuum step of a blank, which is the same stack with a layer of HfO₂, less this stack's. The learned potential is poor for open 4f shells, so it melted La in place of Pm, and only the DFT relaxation tells the two apart. There Pm is trivalent, with its 4f electrons held in the core, so their levels are left out of the gap.", "check_against_measurements": "This method missed its check: for six elements, differences between mean shifts were 0.32 V off, where 0.25 was allowed and predicting no change gives 0.44. That supports a large change's direction, and not its size. The other quantities are unchecked. No measured shift was compared for Pm.", "limits": "There is no silicon channel, gate metal or fixed charge, and the layer was put at the interface by hand. The potentials have no explicit long-range electrostatics. PET-MAD's energies favour large dipoles more than r²SCAN's do, so it probably exaggerates differences between layers. The slab's free faces can set its gap. The melt's height is fixed by an assumed volume for each oxide, which the added thickness mostly repeats.", "note": "This is one small glass. Its step scatters from glass to glass by 0.6 to 1.2 V, depending on the layer, so only the mean of many is a prediction. A state's shares are as our DFT code divides it among the atoms, and another division would give other shares.", "caution": "Some of these results are doubtful; see the notes after them.", "zero_of_the_shifts": "The blank only adds HfO₂ to HfO₂, which should shift nothing, yet its vacuum step lies 0.26 ± 0.05 V from that of the stack with no layer, for an unknown cause. So the zero of these shifts is unsure by about that much, and those from the blank were mostly more negative than the measured ones.", "threshold_shift_of_all_cells_V": {"mean": -0.532, "standard_error": 0.08, "cells": 127, "mean_from_the_stack_with_no_layer": -0.267}, "r2SCAN": {"vacuum_step_hafnia_less_silica_eV": 0.375, "slab_gap_eV": 3.658, "highest_filled_state_shares": {"Si": 0.0, "O": 0.96, "Hf": 0.04, "Pm": 0.0}, "lowest_empty_state_shares": {"Si": 0.11, "O": 0.6, "Hf": 0.11, "Pm": 0.19}, "threshold_shift_V": -2.227, "largest_force_left_eV_per_angstrom": 0.233, "dopants": {"Pm": {"effective_coordination_number": 5.65, "oxygen_bond_angstrom": 2.376, "share_of_its_oxygens_on_Si": 0.47, "share_of_its_oxygens_on_Hf": 0.57}}, "Si_O_Si_bridges": 42, "oxygens_on_one_Si": 12, "O_O_bonds": 0}, "structure_from_the_learned_potentials": {"cell_angstrom": [10.5, 10.5, 29.0], "elements": "Si Si Si O O O O O Si O O O O O O O O O Si O Si O O O Si O O O O O Si O Si O O Si Si O Si Si Si O O O Si O O O Si O O Si O Si Si O O O O O O O O Si O O O Si Si O Si Si Hf O O Hf Hf O Hf O O O O O O Hf O Hf O Hf Hf O O Hf Hf O O O O Hf O O Hf O O O O Hf Hf Hf O Hf O O O O O Hf O O O O O Hf O Hf Hf O Hf O O O Hf O Hf O O O O O Hf O O O O O Pm Pm O Pm O Pm O Pm O O O O O Pm Pm O O Pm", "tags": "10100011001001011011010010101011010110001111011001101101000110010101100012212221222112122222121212221112112111221111212111212122111122222121112111111111111111111111", "positions_angstrom": [[5.304, 6.875, 11.09], [5.356, 6.507, 5.755], [5.386, 1.867, 9.081], [4.18, 5.397, 5.594], [1.628, 4.806, 5.523], [1.114, 8.47, 7.69], [5.095, 0.614, 10.1], [4.766, 3.092, 9.918], [8.049, 5.33, 5.967], [6.78, 2.412, 8.42], [1.45, 9.718, 12.527], [6.089, 2.103, 5.903], [2.906, 4.525, 7.819], [3.679, 0.957, 12.145], [0.042, 10.028, 5.891], [8.855, 3.076, 11.236], [8.728, 7.251, 12.987], [6.75, 5.894, 5.162], [3.022, 5.594, 9.038], [6.69, 6.184, 11.589], [1.043, 8.726, 6.097], [5.473, 7.79, 9.738], [2.514, 9.02, 5.538], [9.442, 9.755, 8.223], [0.726, 1.651, 9.415], [4.476, 9.098, 7.442], [4.474, 7.412, 12.309], [7.927, 3.803, 6.476], [1.723, 7.262, 11.787], [8.487, 1.21, 6.672], [9.932, 4.084, 10.568], [2.254, 1.168, 9.848], [0.017, 8.71, 8.847], [0.218, 4.893, 11.773], [3.513, 2.834, 5.882], [7.034, 6.802, 15.796], [9.15, 1.539, 11.661], [0.571, 7.324, 5.437], [4.574, 1.642, 6.255], [4.758, 7.742, 8.276], [3.523, 0.413, 10.633], [10.131, 0.983, 10.444], [7.833, 0.655, 11.92], [2.902, 9.125, 16.585], [0.358, 5.767, 5.876], [0.549, 3.228, 9.731], [0.636, 9.154, 10.216], [5.62, 6.753, 7.338], [9.351, 6.058, 8.402], [1.805, 5.625, 10.027], [9.063, 4.963, 9.538], [4.083, 9.208, 5.861], [4.391, 5.497, 10.31], [1.798, 5.493, 11.742], [9.804, 0.37, 7.095], [9.648, 7.407, 9.201], [4.896, 7.964, 5.136], [0.142, 5.61, 7.497], [4.504, 1.344, 7.859], [9.984, 1.445, 13.061], [5.178, 3.754, 12.498], [0.369, 1.413, 7.799], [4.37, 0.25, 5.437], [4.313, 3.982, 11.179], [9.456, 5.36, 5.141], [2.742, 3.957, 11.54], [3.315, 7.041, 8.442], [1.785, 8.778, 11.257], [7.579, 6.096, 12.997], [8.207, 6.273, 7.288], [3.06, 4.377, 6.195], [7.349, 2.369, 6.884], [6.817, 10.43, 16.225], [9.819, 5.308, 23.808], [6.322, 8.115, 23.863], [8.108, 7.721, 19.724], [1.072, 9.266, 23.432], [9.821, 0.058, 23.809], [8.07, 4.015, 23.437], [7.919, 5.707, 18.703], [1.071, 7.796, 22.041], [1.069, 5.271, 21.85], [2.819, 5.308, 23.803], [2.876, 5.069, 16.746], [4.878, 10.428, 14.784], [2.821, 1.432, 22.333], [8.598, 6.299, 15.995], [8.073, 9.265, 23.436], [6.318, 2.865, 23.864], [6.32, 1.429, 22.338], [1.07, 4.016, 23.431], [8.068, 2.544, 22.05], [1.828, 0.405, 15.049], [2.821, 6.682, 22.333], [9.684, 6.136, 17.83], [4.579, 0.021, 21.851], [3.761, 7.013, 15.326], [2.822, 8.118, 23.859], [4.576, 5.272, 21.852], [4.571, 4.016, 23.434], [2.843, 1.74, 20.204], [0.374, 1.982, 17.396], [0.844, 8.308, 19.893], [8.071, 7.795, 22.047], [2.173, 5.465, 13.369], [6.772, 8.38, 16.078], [8.07, 5.268, 21.853], [3.528, 0.585, 16.211], [1.787, 3.368, 16.54], [4.628, 1.698, 19.117], [4.573, 7.796, 22.045], [9.818, 1.43, 22.336], [5.166, 3.69, 18.813], [2.861, 1.921, 17.692], [1.081, 7.3, 17.965], [6.219, 6.843, 20.228], [8.07, 0.019, 21.854], [8.098, 0.354, 19.67], [6.32, 5.306, 23.81], [2.778, 7.79, 20.234], [8.106, 0.586, 17.647], [3.321, 2.68, 15.162], [1.069, 0.021, 21.849], [3.002, 7.119, 17.16], [9.824, 8.117, 23.859], [4.69, 8.558, 19.93], [4.574, 9.266, 23.434], [1.068, 2.545, 22.042], [1.129, 1.361, 19.199], [0.173, 4.69, 16.945], [9.44, 9.243, 20.15], [9.992, 6.725, 20.065], [6.322, 6.679, 22.337], [4.571, 2.546, 22.044], [9.82, 6.68, 22.335], [6.321, 0.056, 23.812], [2.822, 0.058, 23.802], [4.155, 10.156, 19.083], [2.819, 2.868, 23.857], [6.527, 6.451, 14.242], [5.891, 5.469, 18.634], [4.555, 7.115, 18.381], [9.821, 2.867, 23.861], [9.03, 8.055, 17.902], [9.818, 1.465, 20.1], [0.652, 3.291, 14.84], [3.127, 8.661, 14.001], [1.814, 1.936, 13.298], [8.328, 4.747, 13.432], [4.31, 4.965, 14.658], [3.189, 9.316, 10.607], [9.223, 2.134, 15.603], [6.392, 1.386, 20.135], [0.227, 9.39, 16.615], [1.152, 9.977, 18.773], [7.058, 1.568, 15.005], [6.072, 5.74, 16.619], [8.973, 10.256, 15.254], [0.564, 8.024, 14.751], [9.648, 9.328, 13.26], [5.905, 1.431, 13.08], [5.348, 0.926, 17.232], [6.773, 9.227, 19.539], [10.369, 5.692, 14.313]]}, "structure_after_r2SCAN": {"cell_angstrom": [10.5, 10.5, 29.0], "elements": "Si Si Si O O O O O Si O O O O O O O O O Si O Si O O O Si O O O O O Si O Si O O Si Si O Si Si Si O O O Si O O O Si O O Si O Si Si O O O O O O O O Si O O O Si Si O Si Si Hf O O Hf Hf O Hf O O O O O O Hf O Hf O Hf Hf O O Hf Hf O O O O Hf O O Hf O O O O Hf Hf Hf O Hf O O O O O Hf O O O O O Hf O Hf Hf O Hf O O O Hf O Hf O O O O O Hf O O O O O Pm Pm O Pm O Pm O Pm O O O O O Pm Pm O O Pm", "tags": "10100011001001011011010010101011010110001111011001101101000110010101100012212221222112122222121212221112112111221111212111212122111122222121112111111111111111111111", "positions_angstrom": [[5.279, 6.922, 11.056], [5.356, 6.507, 5.755], [5.372, 1.898, 9.082], [4.18, 5.397, 5.594], [1.628, 4.806, 5.523], [1.114, 8.47, 7.69], [5.059, 0.683, 10.132], [4.739, 3.156, 9.857], [8.049, 5.33, 5.967], [6.78, 2.412, 8.42], [1.477, 9.718, 12.544], [6.089, 2.103, 5.903], [2.906, 4.525, 7.819], [3.608, 1.044, 12.142], [0.042, 10.028, 5.891], [8.827, 3.101, 11.24], [8.708, 7.377, 12.791], [6.75, 5.894, 5.162], [3.008, 5.598, 9.037], [6.664, 6.21, 11.476], [1.043, 8.726, 6.097], [5.469, 7.841, 9.717], [2.514, 9.02, 5.538], [9.442, 9.755, 8.223], [0.68, 1.67, 9.415], [4.476, 9.098, 7.442], [4.465, 7.506, 12.261], [7.927, 3.803, 6.476], [1.713, 7.269, 11.678], [8.487, 1.21, 6.672], [9.895, 4.103, 10.567], [2.215, 1.208, 9.837], [0.017, 8.71, 8.847], [0.182, 4.941, 11.738], [3.513, 2.834, 5.882], [6.953, 7.034, 15.573], [9.094, 1.552, 11.629], [0.571, 7.324, 5.437], [4.574, 1.642, 6.255], [4.758, 7.742, 8.276], [3.473, 0.478, 10.639], [10.044, 0.994, 10.383], [7.727, 0.753, 11.892], [2.758, 9.176, 16.27], [0.358, 5.767, 5.876], [0.503, 3.245, 9.724], [0.628, 9.195, 10.209], [5.62, 6.753, 7.338], [9.351, 6.058, 8.402], [1.768, 5.593, 9.984], [9.026, 4.962, 9.516], [4.083, 9.208, 5.861], [4.345, 5.537, 10.315], [1.765, 5.518, 11.706], [9.804, 0.37, 7.095], [9.659, 7.404, 9.194], [4.896, 7.964, 5.136], [0.142, 5.61, 7.497], [4.504, 1.344, 7.859], [10.004, 1.411, 12.975], [5.178, 3.779, 12.449], [0.369, 1.413, 7.799], [4.37, 0.25, 5.437], [4.281, 4.001, 11.153], [9.456, 5.36, 5.141], [2.714, 3.954, 11.516], [3.315, 7.041, 8.442], [1.779, 8.8, 11.25], [7.575, 6.215, 12.866], [8.207, 6.273, 7.288], [3.06, 4.377, 6.195], [7.349, 2.369, 6.884], [6.824, 10.662, 16.145], [9.715, 5.712, 23.487], [6.218, 8.519, 23.542], [8.011, 8.114, 19.379], [0.968, 9.67, 23.111], [9.717, 0.462, 23.488], [7.966, 4.419, 23.116], [7.83, 6.121, 18.424], [0.967, 8.2, 21.72], [0.965, 5.676, 21.529], [2.716, 5.712, 23.482], [3.041, 5.167, 16.641], [4.693, 10.598, 14.7], [2.717, 1.836, 22.012], [8.512, 6.547, 15.765], [7.969, 9.669, 23.115], [6.214, 3.269, 23.543], [6.216, 1.833, 22.018], [0.966, 4.42, 23.11], [7.964, 2.948, 21.729], [1.66, 0.792, 15.231], [2.718, 7.086, 22.012], [9.638, 6.495, 17.527], [4.475, 0.425, 21.53], [3.629, 7.124, 15.097], [2.718, 8.522, 23.538], [4.472, 5.676, 21.531], [4.467, 4.42, 23.113], [2.787, 2.059, 19.906], [0.263, 2.623, 17.276], [0.735, 8.738, 19.604], [7.967, 8.199, 21.726], [2.143, 5.517, 13.31], [6.669, 8.605, 15.862], [7.966, 5.673, 21.532], [3.474, 0.575, 16.363], [1.751, 3.652, 16.232], [4.572, 2.131, 18.832], [4.469, 8.2, 21.724], [9.714, 1.834, 22.015], [5.121, 4.041, 18.624], [2.807, 2.228, 17.436], [1.012, 7.642, 17.794], [6.106, 7.308, 19.905], [7.966, 0.424, 21.533], [8.035, 0.75, 19.376], [6.216, 5.71, 23.489], [2.687, 8.253, 19.946], [8.18, 1.002, 17.362], [3.198, 3.089, 14.812], [0.965, 0.425, 21.528], [2.834, 7.162, 16.9], [9.72, 8.522, 23.538], [4.563, 8.909, 19.536], [4.47, 9.67, 23.113], [0.964, 2.949, 21.721], [1.027, 1.786, 18.938], [0.374, 5.348, 16.446], [9.318, 9.646, 19.82], [9.879, 7.148, 19.795], [6.218, 7.084, 22.016], [4.467, 2.95, 21.723], [9.716, 7.085, 22.014], [6.217, 0.46, 23.491], [2.718, 0.462, 23.481], [3.96, 10.414, 18.456], [2.715, 3.272, 23.536], [6.47, 6.635, 14.037], [5.81, 5.83, 18.389], [4.392, 7.387, 18.111], [9.717, 3.272, 23.54], [9.035, 8.394, 17.581], [9.713, 1.859, 19.833], [0.484, 3.481, 14.61], [3.283, 8.873, 13.896], [1.8, 2.052, 13.319], [8.303, 4.882, 13.345], [4.268, 5.128, 14.485], [3.175, 9.377, 10.605], [9.285, 2.12, 15.362], [6.289, 1.722, 19.839], [0.296, 9.538, 16.362], [1.034, 10.405, 18.444], [7.074, 1.643, 14.808], [5.98, 5.98, 16.391], [9.016, 10.333, 15.117], [0.462, 8.096, 14.621], [9.688, 9.35, 13.212], [5.819, 1.511, 13.004], [5.357, 1.313, 17.018], [6.7, 9.631, 18.985], [10.306, 5.812, 14.169]]}, "notes_on_the_results": {"known_limit": "Where our DFT code holds a lanthanide's 4f shell in the core, it uses pslibrary's PAW files with an added f projector. That projector was set by agreement with VASP, so a repeat in VASP isn't wholly independent. "}, "run_times": ["melt and quench of 2 cells with the learned potential PET-MAD, 64 runs (164 atoms): 2,072 to 5,028 s each on 4 vCPUs (AMD EPYC, Intel Xeon).", "r²SCAN relaxation in our DFT code, 128 runs (164 atoms): 156 to 1,005 s each on 16 vCPUs (AMD EPYC, Intel Xeon).", "HSE06 single point in our DFT code, 4 runs (164 atoms): 430 to 716 s each on 16 vCPUs (AMD EPYC, Intel Xeon)."]}